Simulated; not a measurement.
{"formula": "K4Ce3NpS8", "space_group": "R-3m", "property": "a calculation that gave no result", "of": {"calculation": "relaxation and ground state"}, "method": {"name": "r²SCAN+rVV10", "program": "dft"}, "structure": {"left_out_as_possibly_compressed": true, "relaxed_in": null, "starting_structure": "a calculated one from the Alexandria database"}, "notes_on_the_results": {"notes": ["The electrons settled in another state when the bands were calculated."]}, "run_times": {"relaxation_and_ground_state": ["The learned potential PET-OMat, first guess at the structure, which DFT may not use (16 atoms): 8 s on 4 vCPUs (AMD EPYC).", "r²SCAN+rVV10 single point, 3 runs (16 atoms, spin-polarised): from 3.1 min (50 k-points, light settings) to 5.2 min (3×3×3 k-mesh) on 4 vCPUs (Intel Xeon), summing to 12 min.", "r²SCAN+rVV10 single point, 9 runs (spin-polarised): from 48 s (32 atoms, 25 k-points, light settings) to 17 min (32 atoms, 49 k-points) on 16 vCPUs, summing to 41 min.", "r²SCAN+rVV10 relaxation, 7 runs (spin-polarised): from 3.1 min (16 atoms, 50 k-points, 6 steps) to 26 min (32 atoms, 25 k-points, 4 steps) on 16 vCPUs, summing to 76 min.", "r²SCAN+rVV10 relaxation, 3 runs (32 atoms, 49 k-points, spin-polarised, 4 steps): 16 to 31 min each on 32 vCPUs (Intel Xeon), summing to 67 min.", "r²SCAN+rVV10 single point, with its SCF unconverged (16 atoms, 50 k-points, spin-polarised, light settings): 2.8 min on 16 vCPUs (Intel Xeon).", "r²SCAN+rVV10 relaxation, with its SCF unconverged (32 atoms, 49 k-points, spin-polarised): 10 min on 16 vCPUs (Intel Xeon).", "r²SCAN+rVV10 single point with band energies, 4 runs (16 atoms, 8×8×8 k-mesh, bands at 50 k-points, spin-polarised): 5.4 to 8.7 min each on 16 vCPUs (Intel Xeon), summing to 28 min.", "r²SCAN+rVV10 single point with band energies (16 atoms, 8×8×8 k-mesh, bands at 50 k-points, spin-polarised): 12 min on 32 vCPUs (Intel Xeon).", "Together these used 85 vCPU-hours."]}}